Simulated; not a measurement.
{"material": "Hf0.5Zr0.5O2 with Al on 6.25% of the cation sites and P on 6.25% of the cation sites, stress-free", "series": ["Hf0.5Zr0.5O2 with 2 Al on cation sites and 2 X on cation sites, in a cell of 32 formula units, stress-free: the element X changes", "Hf0.5Zr0.5O2 with n Al on cation sites and n P on cation sites, in a cell of 32 formula units, stress-free: the number n changes", "Fluorite oxides with 2 Al on cation sites and 2 P on cation sites, in a cell of 32 formula units, stress-free: the host changes", "Hf0.5Zr0.5O2 with 2 X on cation sites and 2 P on cation sites, in a cell of 32 formula units, stress-free: the element X changes"], "method": "Plane-wave PAW DFT in our DFT code, with static nuclei, in a neutral periodic cell of 32 formula units, Hf14Zr14Al2P2O64. Structures were searched with the learned potential PET-MAD, which also proposed the steps, and relaxed on r²SCAN+rVV10's forces at the k-point (¼, ¼, ¼). Values in r²SCAN, PBEsol and LDA are each relaxed again in that functional, on its own lattice, and HSE06's are single points on the r²SCAN+rVV10 structures. Energies, gaps and charges are taken on four k-points that include Γ, after a search for lower electronic states, which also tries spin in the main method, and in the others if the gap is narrow. A gap is between the last filled and the first empty level there, a defect's included. The smooth cutoff is centred at 570 eV, or 510 eV in HSE06. The cell's edges are free and its angles held. The polar phase's long axis is a, its polar and spacer layers alternate along b, and its polar axis is c. Space groups are those of the pure oxides. The starting state was tested for a plateau by relaxing its atoms further, towards 0.001 eV/Å, and then its cell if they moved, and any fall of over 0.5 meV per formula unit was kept. The reversed states and any minimum on a route weren't tested so. The cations are in one fixed quasi-random arrangement. Coordinations are Hoppe's effective ones, with their weighted bond lengths. The dopants' and vacancies' sites aren't searched again in the reversed state, so it can differ in energy. Uniform reversal is a climbing elastic band on which the rows of anions along c are held in step, as is the ions' net shift along a and b. The atoms are otherwise free. A barrier is its top over the starting state. That top wasn't tested for a second unstable direction, so a lower way may lie beside it. The polarisation is half the charge that a reversal moves along c, by Berry phases. Those phases, and the images' and the reversed state's energies, are at (¼, ¼, ¼). The steepest slope is the field along c at which the band's own path would run downhill throughout. Nothing is relaxed in a field, so it only estimates the intrinsic coercive field. Real films switch by nuclei and moving walls, at lower fields.", "known_errors": ["The checks against measurements give mean differences, for r²SCAN+rVV10 unless another method is named. Our marks were set beforehand. A value's is in brackets, and changes between compositions or stresses have to be within 50% of their size, with 80% going the right way.", "The polarisation by the tetragonal route, against spontaneous ones inferred from Y-doped HfO2 films: 12% off on 3 values (mark 20%). This met our marks.", "That polarisation, against √3 times the remanent one of (111) HfO2 films with Ce, Y or Zr: 2.1 times as large on 5 values (mark 20%); the changes are 46% off; 2 of 2 go the right way. This missed our marks. A remanent value counts only the part of a film that is polar and switches.", "The steepest slope of a uniform reversal's energy against its polarisation, on the route where it's least, against the coercive fields along c of (111) HfO2 films with Ce, Y or Zr: 7.7 times as large on 5 values (mark 50%). This missed our marks. Films switch by nuclei and moving walls.", "Barriers have no measured values. Other dopants weren't checked, nor the effects of vacancies or strain.", "VASP's r²SCAN+rVV10 differs by 4% on 22 barriers (of 74 meV per formula unit on average).", "In undoped crystals, on 24 barriers (of 106 meV per formula unit on average), the differences from the RPA are 5% for r²SCAN+rVV10, 7% for r²SCAN, 5% for PBEsol, 9% for LDA and 12% for HSE06.", "The free path is searched twice, the second time harder, and the lower sound one is kept. ", "Our DFT code warns that the Berry phases' mesh is coarse, but 2×2×4 k-points changed 15 polarisations by 0.3% at most.", "Another quasi-random arrangement of the dopants changed 48 uniform barriers by 11% on average, and 37 meV per formula unit at most."], "starting_state": {"r²SCAN+rVV10": {"a_b_c_A": [5.259, 5.006, 5.075], "volume_per_cation_site_A3": 33.4, "by_element": {"Al": {"coordination": 4.7, "bond_A": 1.871, "bader_charge_e": 2.58}, "Hf": {"coordination": 6.4, "bond_A": 2.116, "bader_charge_e": 2.73}, "Zr": {"coordination": 6.4, "bond_A": 2.132, "bader_charge_e": 2.69}, "P": {"coordination": 4.0, "bond_A": 1.561, "bader_charge_e": 3.85}, "O": {"coordination": 2.9, "bond_A": 2.031, "bader_charge_e": -1.39}}, "mean_anion_shifts_from_fluorite_A": {"tetragonal_along_a": 0.377, "polar_along_c": 0.197, "antipolar_along_c": 0.319}}, "gap_eV": {"r²SCAN+rVV10": 4.28, "HSE06": 5.43}}, "uniform_reversal": {"by the tetragonal structure": {"motion": "The threefold oxygens go back through their fluorite sites, and the same layers end polar.", "no_band_to_a_reversed_state": "In r²SCAN+rVV10 the reversed state relaxed to a structure nearer to the tetragonal phase. It ended 0.40 Å rms from the pure tetragonal phase, with 2 atoms over 0.7 Å from its sites, and 18% of the way to the polar phase.", "r²SCAN+rVV10": {"tetragonal_minimum": "a distorted one, in which only 29% of the Hf and Zr that could have eight bonds keep them", "anions'_mean_travel_against_the_cations_A": 0.161, "effective_charge_of_an_anion_over_that_travel_e": -1.93, "images": {"charge_switched_uC_per_cm2": [0.0, 3.3, 5.8, 11.8, 15.9, 23.5, 29.8], "energy_meV_per_formula_unit": [0.0, 7.0, 12.1, 14.1, 14.6, 8.3, 2.1], "largest_force_left_eV_per_A": 0.04}}, "top": {"r²SCAN+rVV10": {"a_b_c_A": [5.26, 5.035, 5.059], "volume_per_cation_site_A3": 33.5, "by_element": {"Al": {"coordination": 4.4, "bond_A": 1.863, "bader_charge_e": 2.59}, "Hf": {"coordination": 6.0, "bond_A": 2.108, "bader_charge_e": 2.73}, "Zr": {"coordination": 6.2, "bond_A": 2.122, "bader_charge_e": 2.69}, "P": {"coordination": 4.0, "bond_A": 1.558, "bader_charge_e": 3.86}, "O": {"coordination": 2.8, "bond_A": 2.023, "bader_charge_e": -1.39}}, "mean_anion_shifts_from_fluorite_A": {"tetragonal_along_a": 0.377, "polar_along_c": 0.111, "antipolar_along_c": 0.206}}, "gap_eV": {"r²SCAN+rVV10": 4.23, "HSE06": 5.4}}}, "with the layers changing roles": {"motion": "The spacer layers turn polar as the polar ones turn into spacers. Halfway is the Pbcn structure, or the tetragonal one where the antipolar shift vanishes.", "no_band_to_a_reversed_state": "In r²SCAN+rVV10 the reversed state relaxed to a structure nearer to the tetragonal phase. It ended 0.37 Å rms from the pure tetragonal phase, with 3 atoms over 0.7 Å from its sites, and 17% of the way to the antipolar phase."}, "across the cation planes": {"motion": "The threefold oxygens go on through a plane of cations, by the Pbcm structure. That moves charge the opposite way to the other two routes.", "no_band_to_a_reversed_state": "In r²SCAN+rVV10 the reversed state distorted past our own limits for counting it as that phase, or changed its variant. It ended 0.29 Å rms from the pure polar phase, with 5 atoms over 0.7 Å from its sites, and 27% of the way to the Pbcn phase."}}, "run_times": ["tighter r²SCAN+rVV10 relaxations of the phases in our DFT code, 9 runs (96 atoms): 66 to 119 s each on 8 vCPUs (AMD EPYC 9755).", "one route's r²SCAN+rVV10 relaxations and elastic bands in our DFT code, with starts and steps from PET-MAD, 3 runs (96 atoms): 420 to 1,124 s each on 8 vCPUs (AMD EPYC 9755).", "r²SCAN+rVV10 single points in our DFT code, with a search for lower electronic states and Bader charges (96 atoms): 1,449 s on 8 vCPUs (AMD EPYC 9755).", "the phases, bands and saddle relaxed again in r²SCAN, in our DFT code, with steps from PET-MAD (96 atoms): 305 s on 8 vCPUs (AMD EPYC 9755).", "tighter r²SCAN relaxations of the phases in our DFT code (96 atoms): 242 s on 8 vCPUs (AMD EPYC 9755).", "r²SCAN single points in our DFT code, with a search for lower electronic states (96 atoms): 390 s on 8 vCPUs (AMD EPYC 9755).", "the phases, bands and saddle relaxed again in PBEsol, in our DFT code, with steps from PET-MAD (96 atoms): 218 s on 8 vCPUs (AMD EPYC 9755).", "tighter PBEsol relaxations of the phases in our DFT code (96 atoms): 155 s on 8 vCPUs (AMD EPYC 9755).", "PBEsol single points in our DFT code, with a search for lower electronic states (96 atoms): 89 s on 8 vCPUs (AMD EPYC 9755).", "the phases, bands and saddle relaxed again in LDA, in our DFT code, with steps from PET-MAD (96 atoms): 266 s on 8 vCPUs (AMD EPYC 9755).", "tighter LDA relaxations of the phases in our DFT code (96 atoms): 166 s on 8 vCPUs (AMD EPYC 9755).", "LDA single points in our DFT code, with a search for lower electronic states (96 atoms): 76 s on 8 vCPUs (AMD EPYC 9755).", "HSE06 single points in our DFT code, with a search for lower electronic states (96 atoms): 45 s on one H100.", "r²SCAN+rVV10 single points in our DFT code, with a search for lower electronic states and Berry phases (96 atoms): 581 s on 8 vCPUs (AMD EPYC 9755)."]}